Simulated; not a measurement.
{"formula": "Ag2HgICl3", "space_group": "Cm", "property": "Bader charges", "method": {"name": "r²SCAN+rVV10, with Bader's analysis of the density", "program": "our DFT code", "known_error": "In our tests on over 100 crystals, our DFT code's and VASP's mean charges of an element differed by 0.01 e in the median, and by about 0.3 e at most, in perchlorates, where our DFT code's match a calculation with all the electrons."}, "notes": ["Sites are numbered by element in the order of the structure's list, and are given only where an element's atoms differ by 0.05 e or more.", "A Bader charge is not an oxidation state: in a salt it's usually smaller, and in an alloy it also counts how the atoms share the space.", "Our own script averages the atoms' charges, and gives any maximum of the density on a bond between two like atoms of a non-metal or metalloid to those atoms.", "The values leave out spin–orbit coupling.", "The remaining notes are on the crystal's structure and ground state.", "r²SCAN+rVV10 puts Cu's and Ag's filled d levels too high, so such a compound's gap is typically 1 to 2 eV too narrow, and can close."], "values": {"mean_charges_e": {"Ag": 0.56, "Hg": 0.75, "I": -0.15, "Cl": -0.57}, "charges_of_unlike_sites_e": {"Ag1": 0.53, "Ag2": 0.59, "Cl1": -0.58, "Cl2": -0.52, "Cl3": -0.62}, "mean_basin_volumes_Å3": {"Ag": 19.4, "Hg": 22.2, "I": 37.6, "Cl": 26.9}}, "structure": {"cell": {"a": 13.54, "b": 4.215, "c": 6.785, "beta": 112.15}, "sites": [["Ag", "2a", 0, 0, 0], ["Ag", "2a", 0.2536, 0, 0.2186], ["Hg", "2a", 0.523, 0, 0.5308], ["I", "2a", 0.3707, 0, 0.695], ["Cl", "2a", 0.1386, 0, 0.8088], ["Cl", "2a", 0.6215, 0, 0.2941], ["Cl", "2a", 0.8784, 0, 0.2159]], "relaxed_in": "r²SCAN+rVV10", "starting_structure": "a calculated one from the Open Quantum Materials Database"}, "ground_state": {"method": "r²SCAN+rVV10", "program": "our DFT code", "energy_above_hull_meV_per_atom": 23, "magnetic_order": "none"}, "notes_on_the_results": {"notes": ["The remaining notes are on the crystal's structure and ground state.", "The crystal's relaxation began in space group P1 with 7 atoms in the primitive cell, and ended within 0.03 Å of the higher symmetry of space group Cm."]}, "run_times": {"this_property": ["Our DFT code, r²SCAN+rVV10 single point with Bader charges (7 atoms, 240 k-points): 11 s on 16 vCPUs (AMD EPYC)."]}}